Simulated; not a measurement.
{"material": "Pm-3m SrTl(110) on Pm-3n V₃Ge(110)", "family": "joints between two conductors", "design": {"substrate": "V3Ge", "film": "SrTl", "fit": 1}, "method": "One abrupt interface between two stoichiometric slabs in vacuum, at 0 K, with the film strained to the substrate. Indices are on the axes of each space group's standard setting. Each crystal was relaxed beforehand in r²SCAN+rVV10 in VASP. The learned potential PET-MAD ranked its faces and endings, and with D3 chose the arrangement, and but for magnetic metals and some other magnets set the film's thinning and inner displacements and each slab's far face, which DFT holds as they are. r²SCAN+rVV10 in our DFT code (PAW, 480 eV, dipole correction) relaxed up to 6 Å on each side of the interface, and the same atoms of each slab alone, for up to three pairs of endings. The values are those of the pair with the highest work of separation less the cost of its two cuts, which is the potential's less what the bare slabs gain in DFT.", "check_against_measurements": {"summary": "The works were compared with published values for 30 pairs. The 6 pairs of solid elements, whose values rest on estimated surface energies, were 0.27 J/m² off (root mean square), but the 24 of a metal on a carbide, nitride or boride, mostly measured as liquid drops and then raised by 28% (the median by which the solid metals' calculated surface energies exceed their liquids' measured surface tensions), were 1.3 J/m² too high on average, and their differences hardly beat predicting none (1.15 against 1.26 J/m²). The work functions of 41 faces, nearly all of elements, were 0.31 eV off, and 0.11 eV too low on average. Works between other compounds, and the distance, are unchecked. About a fifth of the library was added after this comparison: most of its magnets, ordered alloys and semimetals, every crystal of over 24 atoms, and those with Pr, Nd or a noble gas.", "properties": {"work of separation": {"bar": "missed, with an error in a change of 1.18 J/m², against a bar of 0.45 and 1.44 for predicting no change", "least_change_taken_as_resolved": "1.45 J/m²"}, "contact potential": {"bar": "missed, with an error in a change of 0.41 eV, against a bar of 0.30 and 0.82 for predicting no change", "least_change_taken_as_resolved": "0.45 eV"}}}, "warnings": ["V₃Ge is taken to have no magnetic order, and so has no spin here, whether or not r²SCAN would give it a moment.", "Nothing tests how far the two crystals would react in time, or whether this interface could be grown. Other faces, endings or oxygen contents can give very different values."], "substrate": {"formula": "V3Ge", "space_group": "Pm-3n", "lattice_lengths_A": [4.73, 4.73, 4.73], "face": "(110)", "cells_in_the_ending": 1, "outer_planes_before_relaxing": "V₂, V₂ at 0.8 Å, V₂ at 1.7 Å, Ge₂ at 2.5 Å", "on_the_relaxed_bare_face": "each element's outermost atom lies at a depth of 0.0 Å for V and 2.4 Å for Ge", "bare_work_function_eV": 3.84}, "film": {"formula": "SrTl", "space_group": "Pm-3m", "lattice_lengths_A": [4.033, 4.033, 4.033], "face": "(110)", "cells_in_the_ending": 1, "outer_planes_before_relaxing": "SrTl, SrTl at 2.9 Å", "on_the_relaxed_bare_face": "each element's outermost atom lies at a depth of 0.0 Å for Sr and 0.1 Å for Tl", "note": "The lattice lengths are the unstrained crystal's, and the bare levels the strained film's.", "bare_work_function_eV": 3.24}, "fit": "4 cells of SrTl(110) on 3 of V₃Ge(110), with [001] along [1-11], in 94.9 Å² and 136 atoms; the film is strained by +1.6% and +1.6% in the plane and −0.7% along its normal", "values": {"work_of_separation_J_per_m2": 2.08, "shortest_distance_across_A": 2.74, "contact_potential_eV": -0.6}, "standard_errors": {}, "definitions": {"work_of_separation_J_per_m2": "The energy to part the interface into two relaxed slabs, with the film still strained.", "shortest_distance_across_A": "The shortest distance between an atom of the substrate and one of the film.", "contact_potential_eV": "The film's work function less the substrate's, on the bare faces that join."}, "search": ["the learned potential PET-MAD, with D3's dispersion, relaxed 30 placings of 3 pairs of endings, and has a work of separation of 2.28 J/m² for this one", "V₃Ge ends, before relaxing and in one cell of its face, in V₂, V₂ at 0.8 Å, V₂ at 1.7 Å, Ge₂ at 2.5 Å", "SrTl ends, before relaxing and in one cell of its face, in SrTl, SrTl at 2.9 Å"], "other_endings": ["in the same DFT with V₃Ge ending in Ge, V₂ at 0.8 Å, V₂ at 1.7 Å, V₂ at 2.5 Å (the cut goes through a plane of Ge₂, and leaves it partly filled, with Ge), which ranks 0.21 J/m² behind: contact potential −1.47 eV and work of separation 1.87 J/m², with a bare work function of 4.71 eV for V₃Ge and Tl–V nearest across (its joined cell's furthest atom, of Tl, moved 2.40 Å; less sure, for a rearranged joined cell and the start of a reaction or of mixing)", "in the same DFT with V₃Ge ending in Ge₂, V₂ at 0.8 Å, V₂ at 1.7 Å, V₂ at 2.5 Å, which ranks 0.33 J/m² behind: contact potential −1.72 eV and work of separation 1.75 J/m², with a bare work function of 4.95 eV for V₃Ge and Tl–Ge nearest across (its joined cell's furthest atom, of Ge, moved 0.27 Å)"], "bonding": "shortest distance across 2.74 Å (Tl–V, the film's atom first); contacts within 1.17 times their covalent radii and 0.7 Å of both atoms' shortest: Tl–V 12.6 per nm² at 2.74–3.13 Å, Sr–V 10.5 per nm² at 3.16–3.72 Å", "structure": {"cell_A": [[4.73, 6.689, 0.0], [-9.46, 6.689, 0.0], [0.0, 0.0, 40.32]], "symbols": "Ge Ge V V V V V V Ge Ge V V V V V V Ge Ge V V V V V V Ge Ge V V V V V V Ge Ge V V V V V V Ge Ge V V V V V V Ge Ge V V V V V V Ge Ge V V V V V V Ge Ge V V V V V V Ge Ge V V V V V V Ge Ge V V V V V V Ge Ge V V V V V V Sr Tl Sr Tl Sr Tl Sr Tl Sr Tl Sr Tl Sr Tl Sr Tl Sr Tl Sr Tl Sr Tl Sr Tl Sr Tl Sr Tl Sr Tl Sr Tl Sr Tl Sr Tl Sr Tl Sr Tl", "substrate_atoms": 96, "positions_from_the_learned_potential_A": [[-4.73, 6.64, 7.27], [-2.37, 10.07, 7.27], [-7.09, 5.94, 7.95], [-4.73, 10.78, 7.94], [-3.55, 8.36, 8.82], [-1.18, 8.36, 8.82], [-2.36, 10.95, 9.65], [-4.73, 12.46, 9.65], [-4.73, 10.02, 10.48], [-2.36, 6.7, 10.48], [-2.36, 9.19, 11.29], [-4.73, 7.53, 11.29], [-3.55, 11.7, 12.13], [-5.91, 5.02, 12.13], [-2.36, 7.53, 12.96], [-4.73, 9.2, 12.96], [-4.73, 6.69, 13.8], [-2.36, 10.03, 13.8], [-7.1, 5.86, 14.65], [-4.73, 10.89, 14.61], [-3.57, 8.39, 15.42], [-1.18, 8.36, 15.43], [-2.35, 10.87, 16.3], [-4.71, 12.62, 16.35], [-4.7, 10.08, 17.05], [-2.36, 6.74, 17.01], [-2.32, 9.15, 18.12], [-4.68, 7.65, 17.85], [-3.61, 11.86, 18.81], [-5.95, 4.85, 18.74], [-2.9, 7.32, 19.49], [-4.48, 9.48, 19.55], [-4.73, 13.33, 7.27], [2.36, 3.38, 7.27], [2.37, 5.94, 7.95], [-0.0, 4.09, 7.94], [-8.28, 8.36, 8.82], [-5.91, 8.36, 8.82], [2.37, 4.26, 9.65], [0.0, 5.77, 9.65], [-0.0, 3.33, 10.48], [-7.09, 6.7, 10.48], [-7.09, 9.19, 11.29], [0.0, 0.84, 11.29], [1.18, 5.01, 12.13], [-5.91, 11.7, 12.13], [-7.09, 7.53, 12.96], [-0.0, 2.51, 12.96], [0.0, 0.0, 13.8], [2.36, 3.34, 13.8], [2.37, 5.83, 14.61], [0.0, 4.18, 14.65], [-8.27, 8.36, 15.51], [-5.93, 8.36, 15.46], [2.35, 4.11, 16.34], [-0.01, 5.86, 16.3], [-0.01, 3.33, 17.16], [-7.08, 6.71, 17.16], [-7.04, 9.15, 18.19], [-0.05, 0.89, 18.19], [1.25, 4.87, 18.8], [-5.91, 11.7, 18.6], [-6.03, 7.06, 19.62], [-1.03, 2.98, 19.61], [0.0, 6.64, 7.27], [-2.37, 3.38, 7.27], [-2.36, 5.94, 7.95], [-4.73, 4.09, 7.94], [1.18, 8.36, 8.82], [-1.18, 1.67, 8.82], [-2.36, 4.26, 9.65], [-4.73, 5.77, 9.65], [-0.0, 10.02, 10.48], [2.36, 6.7, 10.48], [-2.36, 2.5, 11.29], [0.0, 7.53, 11.29], [-3.55, 5.01, 12.13], [-1.18, 5.02, 12.13], [2.36, 7.53, 12.96], [-0.0, 9.2, 12.96], [-0.0, 6.69, 13.8], [-2.36, 3.34, 13.8], [-2.37, 5.85, 14.59], [-4.73, 4.19, 14.59], [1.21, 8.34, 15.42], [-1.16, 1.68, 15.46], [-2.34, 4.22, 16.26], [-4.75, 5.82, 16.26], [-0.0, 9.98, 17.02], [2.34, 6.65, 17.06], [-2.41, 2.39, 17.86], [-0.04, 7.57, 18.12], [-3.56, 5.03, 18.54], [-1.15, 5.18, 18.74], [2.12, 7.25, 19.55], [0.57, 9.41, 19.49], [-3.53, 5.01, 33.05], [0.02, 5.01, 32.88], [-1.17, 3.35, 30.11], [-2.35, 6.69, 30.25], [-3.54, 5.02, 27.32], [0.01, 5.02, 27.32], [-1.07, 3.45, 24.47], [-2.51, 6.78, 24.58], [-3.54, 5.02, 21.76], [0.05, 5.21, 21.38], [-8.26, 8.36, 33.05], [-4.71, 8.36, 32.88], [-5.9, 6.69, 30.11], [-7.08, 10.03, 30.25], [-8.27, 8.36, 27.32], [-4.72, 8.36, 27.32], [-6.0, 6.59, 24.47], [-7.04, 9.93, 24.53], [-8.27, 8.37, 21.5], [-4.64, 8.2, 21.94], [-1.17, 8.36, 33.05], [-2.35, 1.67, 32.88], [1.2, 6.69, 30.11], [-4.71, 3.35, 30.25], [-1.17, 8.36, 27.32], [-2.35, 1.68, 27.32], [1.18, 6.64, 24.48], [-4.57, 3.27, 24.58], [-1.17, 8.37, 21.81], [-2.43, 1.84, 21.94], [-5.9, 11.7, 33.05], [-7.08, 5.01, 32.88], [-3.53, 10.03, 30.11], [-9.44, 6.69, 30.25], [-5.9, 11.71, 27.32], [-7.08, 5.02, 27.32], [-3.53, 10.1, 24.49], [-0.04, 0.12, 24.53], [3.55, 5.02, 21.72], [-2.4, 11.52, 21.39]], "relaxed_positions_A": [[-4.73, 6.64, 7.27], [-2.37, 10.07, 7.27], [-7.09, 5.94, 7.95], [-4.73, 10.78, 7.94], [-3.55, 8.36, 8.82], [-1.18, 8.36, 8.82], [-2.36, 10.95, 9.65], [-4.73, 12.46, 9.65], [-4.73, 10.02, 10.48], [-2.36, 6.7, 10.48], [-2.36, 9.19, 11.29], [-4.73, 7.53, 11.29], [-3.55, 11.7, 12.13], [-5.91, 5.02, 12.13], [-2.36, 7.53, 12.96], [-4.73, 9.2, 12.96], [-4.73, 6.69, 13.8], [-2.36, 10.03, 13.8], [-7.09, 5.85, 14.65], [-4.73, 10.88, 14.62], [-3.56, 8.38, 15.43], [-1.18, 8.36, 15.42], [-2.38, 10.87, 16.32], [-4.71, 12.57, 16.34], [-4.74, 10.05, 17.05], [-2.34, 6.75, 17.03], [-2.35, 9.16, 18.09], [-4.69, 7.6, 17.85], [-3.64, 11.77, 18.79], [-5.94, 4.85, 18.74], [-3.02, 7.29, 19.49], [-4.62, 9.45, 19.54], [-4.73, 13.33, 7.27], [2.36, 3.38, 7.27], [2.37, 5.94, 7.95], [-0.0, 4.09, 7.94], [-8.28, 8.36, 8.82], [-5.91, 8.36, 8.82], [2.37, 4.26, 9.65], [0.0, 5.77, 9.65], [-0.0, 3.33, 10.48], [-7.09, 6.7, 10.48], [-7.09, 9.19, 11.29], [0.0, 0.84, 11.29], [1.18, 5.01, 12.13], [-5.91, 11.7, 12.13], [-7.09, 7.53, 12.96], [0.0, 2.51, 12.96], [0.0, 0.0, 13.8], [2.36, 3.34, 13.8], [2.37, 5.85, 14.62], [0.0, 4.18, 14.65], [-8.28, 8.36, 15.5], [-5.94, 8.35, 15.46], [2.35, 4.15, 16.34], [0.02, 5.86, 16.32], [0.01, 3.34, 17.18], [-7.1, 6.7, 17.18], [-7.05, 9.14, 18.21], [-0.04, 0.89, 18.21], [1.27, 4.95, 18.79], [-5.91, 11.71, 18.64], [-6.11, 7.11, 19.63], [-0.98, 2.92, 19.63], [0.0, 6.64, 7.27], [-2.37, 3.38, 7.27], [-2.36, 5.94, 7.95], [-4.73, 4.09, 7.94], [1.18, 8.36, 8.82], [-1.18, 1.67, 8.82], [-2.36, 4.26, 9.65], [-4.73, 5.77, 9.65], [-0.0, 10.02, 10.48], [2.36, 6.7, 10.48], [-2.36, 2.5, 11.29], [0.0, 7.53, 11.29], [-3.55, 5.01, 12.13], [-1.18, 5.02, 12.13], [2.36, 7.53, 12.96], [0.0, 9.2, 12.96], [0.0, 6.69, 13.8], [-2.36, 3.34, 13.8], [-2.36, 5.84, 14.61], [-4.73, 4.2, 14.61], [1.2, 8.34, 15.43], [-1.15, 1.68, 15.46], [-2.35, 4.22, 16.26], [-4.74, 5.81, 16.26], [-0.02, 9.98, 17.03], [2.37, 6.67, 17.06], [-2.4, 2.43, 17.85], [-0.01, 7.56, 18.1], [-3.55, 5.02, 18.53], [-1.15, 5.18, 18.73], [2.23, 7.27, 19.55], [0.68, 9.44, 19.49], [-3.54, 5.02, 33.19], [0.01, 5.02, 33.02], [-1.17, 3.35, 30.25], [-2.35, 6.69, 30.39], [-3.54, 5.02, 27.46], [0.01, 5.02, 27.46], [-1.08, 3.46, 24.57], [-2.48, 6.77, 24.65], [-3.54, 5.02, 21.84], [0.04, 5.2, 21.41], [-8.27, 8.36, 33.19], [-4.72, 8.36, 33.02], [-5.9, 6.69, 30.25], [-7.08, 10.04, 30.39], [-8.27, 8.37, 27.46], [-4.72, 8.37, 27.46], [-6.0, 6.59, 24.57], [-7.05, 9.96, 24.64], [-8.27, 8.37, 21.63], [-4.66, 8.2, 21.99], [-1.17, 8.36, 33.19], [-2.35, 1.67, 33.02], [1.19, 6.69, 30.25], [-4.72, 3.35, 30.39], [-1.18, 8.37, 27.46], [-2.36, 1.68, 27.46], [1.17, 6.65, 24.57], [-4.6, 3.28, 24.65], [-1.17, 8.37, 21.82], [-2.42, 1.85, 21.99], [-5.9, 11.7, 33.19], [-7.08, 5.02, 33.02], [-3.54, 10.04, 30.25], [-9.45, 6.69, 30.39], [-5.91, 11.71, 27.46], [-7.09, 5.02, 27.46], [-3.52, 10.09, 24.57], [-0.03, 0.09, 24.64], [3.56, 5.03, 21.83], [-2.39, 11.54, 21.41]], "largest_force_eV_per_A": 0.073}, "run_times": ["structure search with the learned potential PET-MAD and D3 (136 atoms): 301 s on 16 vCPUs (AMD EPYC).", "r²SCAN+rVV10 relaxation of a slab in our DFT code, 7 runs (40 to 136 atoms): 42 to 1,053 s each on 16 vCPUs (AMD EPYC, Intel Xeon).", "r²SCAN+rVV10 single point of a slab in our DFT code, 3 runs (136 atoms): 172 to 270 s each on 60 vCPUs (Intel Xeon).", "r²SCAN+rVV10 single point of a slab in our DFT code, 4 runs (40 to 96 atoms): 60 to 264 s each on 16 vCPUs (AMD EPYC, Intel Xeon)."]}